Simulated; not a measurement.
{"material": "amorphous Ge₃₈As₇Se₅₅", "nominal_atomic_percent": {"As": 7.0, "Ge": 38.0, "Se": 55.0}, "how_its_cells_were_made": "A learned potential (a NEP) cooled 6 melts of about 99 atoms (starting temperature 1200 K) at 0.7 K/ps, under 0.3 GPa, and another, PET-MAD, annealed them. VASP, in r²SCAN+rVV10 without spin, then relaxed each glass's atoms and volume at 0 K. The melts were cooled under a load, which was chosen to bring six trial glasses near their measured densities. So fast a quench leaves more disorder than a real glass has, and the composition may really crystallise or unmix.", "cells": 6, "density": {"method": "The volume that VASP's r²SCAN+rVV10 gave after the learned potential's quench.", "known_error": "It was about 4% under the measured density in 32 chalcogenide glasses and films.", "g_per_cm3": 4.52}, "thermal_conductivity": {"method": "Calculated by the harmonic theory of Allen and Feldman, in r²SCAN+rVV10 without spin, by our plane-wave PAW DFT code. That relaxed each cell's atoms again at its volume, to 0.003 eV/Å, and found its force constants by perturbation theory, at 300 eV and Γ. They were interpolated to 4×4×4 wavevectors, with the long-ranged forces of the Born charges. A mode's diffusivity sums its couplings to the others by the heat flux, and we gave that sum's delta function a Gaussian's standard deviation of 0.4 to 0.44 meV, which is four spacings of the lower half of the modes. The modes have Bose–Einstein statistics, and the structure is frozen at every temperature. Anharmonicity, the long free paths of sound waves, any electrons' heat and a film's interfaces are left out.", "known_error": "It usually reads low, and it failed its check on changes. For about 35 chalcogenide glasses and films at room temperature, it gave a median of about 0.75 of the measured value, and 0.6 to 1.15 for eight in ten. Most bulk selenides read about 0.7, as did Ge₂Sb₂Te₅, the best-measured film, while one laboratory's films and two Te-rich glasses mostly read high. It followed the changes among bulk Ge–Ga–Se glasses, but among like tellurides it did worse than assuming none. Other temperatures are unchecked, and many such glasses soften or crystallise below 600 K.", "numerical_tests": "In tests on about ten chalcogenide cells, another k-point moved the value at 300 K by up to 4%, and the recommended 500 eV by about 1% at most. Leaving out the Born charges' forces lowered it by 2 to 6%. VASP's force constants, with our own sum, gave 7% more in one cell. Twice the atoms moved GeSe₂'s by −1 ± 3%.", "at_300_k_w_per_m_k": 0.181, "its_standard_error_over_the_cells": 0.004, "by_cell_at_300_k_w_per_m_k": {"1": 0.19, "2": 0.183, "3": 0.185, "4": 0.174, "5": 0.187, "6": 0.165}, "thermal_diffusivity_at_300_k_mm2_per_s": 0.129, "by_temperature_w_per_m_k": {"100 K": 0.159, "150 K": 0.171, "200 K": 0.176, "250 K": 0.179, "300 K": 0.181, "400 K": 0.182, "500 K": 0.183, "600 K": 0.183}}, "minimum_thermal_conductivity": {"method": "Cahill and Pohl's formula, for comparison, with the speeds of sound from Voigt's averages of VASP's r²SCAN+rVV10 elastic constants. For those a learned potential proposed how the ions follow a strain.", "known_error": "It reads high. For about 35 chalcogenides, the value at 300 K was a median 1.3 times the measured one, and 1.1 to 2.1 for eight in ten. Such cells' Young's moduli average about 14% under the measured ones, so the speeds are probably a little low.", "longitudinal_and_transverse_speeds_km_per_s": [2.57, 1.39], "at_300_k_w_per_m_k": 0.32, "at_high_temperature_w_per_m_k": 0.32}, "thermodynamics": {"method": "Our harmonic sums over the same r²SCAN+rVV10 modes of our DFT code, at constant volume.", "known_error": "They weren't checked against measurements. They leave out anharmonicity, expansion, the glass transition and the configurational entropy.", "heat_capacity_j_per_g_k": {"100 K": 0.222, "150 K": 0.268, "200 K": 0.29, "250 K": 0.302, "300 K": 0.309, "400 K": 0.317, "500 K": 0.32, "600 K": 0.322}, "vibrational_entropy_at_300_k_j_per_k_and_mole_of_atoms": 39.5, "zero_point_energy_mev_per_atom": 27.7}, "vibrations": {"method": "Our sums over the same harmonic r²SCAN+rVV10 modes and Allen–Feldman diffusivities of our DFT code, with the cells pooled. A participation ratio is 1 where all atoms share a mode's energy equally.", "known_error": "They weren't checked against measurements. In four cells of various glasses, VASP's wavenumbers agreed within about 5 cm⁻¹ (root mean square). So small a cell describes the lowest band poorly, and overstates a localised mode's participation ratio.", "columns": ["per cent of the modes", "their mean diffusivity in mm²/s", "per cent of the conductivity at 300 K", "their mean participation ratio at Γ", "per cent of the infrared intensity at Γ, by the Born charges of every cell"], "by_wavenumber_per_cm": {"0 to 20": [1.6, 0.621, 8.0, 0.34, 0.4], "20 to 40": [6.6, 0.354, 19.0, 0.48, 1.6], "40 to 60": [9.7, 0.257, 20.3, 0.46, 2.2], "60 to 80": [11.0, 0.19, 16.9, 0.48, 2.8], "80 to 100": [10.6, 0.151, 12.8, 0.48, 4.3], "100 to 120": [8.4, 0.117, 7.9, 0.44, 4.2], "120 to 140": [5.6, 0.076, 3.4, 0.32, 4.0], "140 to 160": [3.3, 0.036, 0.9, 0.17, 5.1], "160 to 180": [4.1, 0.037, 1.2, 0.16, 7.0], "180 to 200": [6.2, 0.035, 1.6, 0.19, 8.6], "200 to 220": [6.0, 0.03, 1.4, 0.16, 11.4], "220 to 240": [5.5, 0.035, 1.4, 0.16, 13.4], "240 to 260": [6.4, 0.042, 2.0, 0.19, 13.0], "260 to 280": [6.2, 0.04, 1.7, 0.18, 9.9], "280 to 300": [5.9, 0.028, 1.1, 0.13, 7.0], "300 to 320": [3.0, 0.02, 0.4, 0.08, 5.0], "320 to 340": [0.1, 0.002, 0.0, 0.04, 0.2]}}, "dielectric_response": {"method": "Perturbation theory in r²SCAN+rVV10 by our DFT code, on one shifted k-point, with the ions' part from the harmonic modes at Γ. One soft mode can dominate that part in a cell, so these are medians over every cell.", "known_error": "These weren't checked against measurements, and defect levels in a quenched cell's gap can inflate them. In 99 chalcogenide cells the electronic constant was a median 6% above that of a method in VASP, and the static one 9%. In cells 1, 2, 4 and 6, the program warned that the k-points may be too few for this response.", "electronic_dielectric_constant": 9.34, "static_dielectric_constant": 17.2, "mean_born_charges_e": {"As": 0.45, "Ge": 2.22, "Se": -1.56}}, "run_times": ["r²SCAN+rVV10 relaxation, perturbation theory with a field and Allen–Feldman sums in our DFT code, 6 runs (96 to 101 atoms): 804 to 1,137 s each on 16 vCPUs (AMD EPYC)."]}